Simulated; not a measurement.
{"formula": "KH4F5", "space_group": "I4_1/a", "property": "point defect", "of": {"defect": "interstitial Li"}, "method": {"name": "HSE06 supercell at one k-point, with the atoms held where r²SCAN left them after a search in PBEsol, and corrected for its size", "program": "VASP 6.6.1, with our DFT code for the band gap and the permittivities, and pydefect 0.10.1 for the correction"}, "notes": ["Charges from +1 to −1 were calculated, in a supercell of 100 atoms whose images lie 11.7 Å apart. There, at one mean-value k-point, away from Γ, VASP relaxed six defect structures with PBEsol, and then, with r²SCAN, the best at each charge that the defect held. A relaxation stops, often at its first step in the second functional, once it is predicted to gain under 4 meV more in the first or 8 meV in the second, and that gain is counted. One that runs out of steps may have up to 50 meV left. The size correction (after Kumagai and Oba) uses a static permittivity of 3.5 to 3.9 by axis.", "Only its likeliest places were calculated, so a lower one may have been missed. Only the nearest neighbours are listed, so longer bonds may be left out.", "The remaining notes are on the crystal's structure and ground state.", "The gap of a halide in r²SCAN is typically 25 to 35% too narrow, by our tests."], "caution": "Some of these results are doubtful; see the notes after them.", "structure": {"origin_choice": 2, "cell": {"a": 6.215, "c": 12.791}, "sites": [["K", "4a", 0, 0.25, 0.125], ["H", "16f", 0.1218, 0.0961, 0.6885], ["F", "4b", 0, 0.25, 0.625], ["F", "16f", 0.2045, 0.4927, 0.2714]], "relaxed_in": "r²SCAN", "starting_structure": "a measured one from the Crystallography Open Database"}, "values": {"host_band_gap_eV": 9.95, "stable_charges": [1, 0], "further_charges_may_be_stable": true, "transition_levels": [{"charges": "+1/0", "above_valence_band_eV": null, "below_conduction_band_eV": null}]}, "ground_state": {"method": "r²SCAN", "program": "our DFT code", "energy_above_hull_meV_per_atom": 0, "magnetic_order": "none"}, "notes_on_the_results": {"notes": ["VASP then ran HSE06 on two of the defect's structures and on the perfect cell, with the atoms held. Those are the states that were stable in r²SCAN or might become so, and the hybrid hasn't tested any other charge. The valence-band top is the perfect cell's highest level, moved by r²SCAN's step from its k-point to the true top, and the gap of 9.9 eV is HSE06's by our DFT code.", "As the Fermi level rises through the gap, the defect's charge goes from +1 to 0. (+1/0) isn't settled: at a charge of 0, no state was found that holds its electron, but with a calculated band mass of 0.64 free-electron masses that would be bound too tightly for a hydrogen-like model. It isn't known whether the defect can turn negative.", "Counting from the valence-band top, the study from r²SCAN's energies, in the same gap, has (+1/0) not settled.", "At a charge of +1, it has 6 F at 1.99 to 2.42 Å and 4 H at 2.35 to 2.42 Å, and 2 F atoms have moved 0.6 to 0.8 Å towards it.", "In HSE06 some of the charge is in a band at a charge of 0, so that state is left out.", "These further numbers aren't settled. A state at a charge of 0 isn't counted, since some of the charge is in a band. If it is counted, then by HSE06's own states, at +1 and 0, (+1/0) lies 0.35 eV below the conduction-band bottom. The energy of so spread an electron depends on the cell. At its one k-point, the perfect crystal's lowest empty level lies 0.31 eV above the conduction-band bottom, and the electron gains up to 0.11 eV by exchange with itself.", "HSE06 often makes so wide a gap too narrow, by a few tenths of an eV or, in the widest, by over 2 eV, so levels may lie further from one edge or both than is given, and one just inside the true gap may be missed.", "The remaining notes are on the crystal's structure and ground state.", "Its volume ends 8% smaller than in the measured structure from which it began, which is beyond the usual error."], "on_the_method": {"known_error": "This sort of defect wasn't checked systematically, but donors' levels deeper than 0.1 eV were 0.3 eV from measured ones on average, and anion vacancies' 0.5 eV."}}, "run_times": {"this_property": ["Our DFT code, r²SCAN single point, 2 runs (20 atoms): 7 s (36 k-points) and 15 s (144 k-points) on 4 vCPUs (AMD EPYC).", "Our DFT code, HSE06 single point with band energies (20 atoms, 3×3×3 k-mesh, bands at 1 k-point): 23 s on 16 vCPUs (AMD EPYC).", "Our DFT code, r²SCAN single point with band energies (20 atoms, 75 k-points, bands at 4 k-points): 7 s on 4 vCPUs (AMD EPYC).", "Our DFT code, r²SCAN DFPT Γ-point phonons, permittivity and Born charges with their ground state (20 atoms, 36 k-points, further k-points of its own for the field's response): 20 s on 16 vCPUs (AMD EPYC).", "pydefect, finite-size charge corrections, 7 runs: 2 to 3 s each on 4 vCPUs (AMD EPYC), summing to 16 s.", "Its runs, timed or not, include those on the perfect crystal, and the semilocal search for the defect's structures."]}}